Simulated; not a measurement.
{"step": "H2O2* → OOH* + H*", "covered_by": "CO*, 14 in the cell, or 12.5 a nm²", "face": "Mo(110)", "about": "Part of a network of reactions for the thermal atomic layer deposition of Mo on itself. The slab was cut from the crystal at rev-vdW-DF2's lattice (a = 3.149 Å), and is 6.7 Å thick, with its lowest 50% of atoms held. In rev-vdW-DF2's tests of this slab with Cl, CO and an adatom, a finer k-mesh than the energies' moved an energy of adsorption by up to 0.03 eV (1.5%), a wider cell (where the site was the same) by 0.02 eV (0.8%), and more held layers by 0.02 eV (0.9%), where the percentages are of those energies' mean size. ", "method": "Plane-wave PAW DFT in our DFT code. rev-vdW-DF2 made the structures and vibrations, from starts that learned potentials proposed, and r²SCAN+rVV10, optB88-vdW and RPBE are single points on those structures. optB88-vdW is close kin to rev-vdW-DF2, so their agreement shows little. RPBE has no dispersion, so it binds large fragments too weakly, to the slab and to each other. A star marks what is adsorbed. Energies are electronic, with no zero-point energy unless they say so. PET-MAD ran with D3 dispersion. The slab is Mo64, with its lowest 32 atoms held, in a cell of 1.12 nm² by 22.5 Å, with a dipole correction. Its k-mesh is 2×2 shifted for structures and 3×3 for energies, which are extrapolated from a Gaussian smearing of 0.2 eV. Each energy had a search for lower electronic states. rev-vdW-DF2's also tested for a magnet, and the other methods have spin only where it found one. In a bond or a structure the slab's atoms are marked (s) and the layer's (l), and z is from the slab's highest atom under the layer alone. Atoms count as bonded within 1.22 times the sum of their covalent radii plus 0.1 Å, and hollows of different stacking aren't told apart. Wavenumbers are with the slab held still, so by the reduced mass the stretch of a bond to one of its atoms is too low, by up to about half where that atom is much the lighter. The layer is held still too, so the stretch of a heavy atom's bond to one of its light atoms can be several times too low. The layer's copies are spectators, and whatever the equation names is added to them. Every structure has that same count, which stay whole on the slab but are arranged anew, and its energy is taken against the layer alone, as its own search arranged it, which needn't be the lowest way. What is added can squeeze the spectators into the rest of a small cell, which can cost more than on a wide face at this coverage. Only a metal atom that is added, bare or in a complex, may bond to spectators, and not if one of its ligands is their like. Any other bond to one counts as another species, and so as another step. Whether such a layer would form, or last at a process's temperature, isn't tested here. Each reactant and product is at its lowest found, in a cell of its own with the whole layer.", "the_layer_alone_in_rev-vdW-DF2": {"copies_by_their_bonds": {"C to 1 Mo": 6, "C to 2 Mo": 4, "C to 3 Mo": 4}}, "search": "The learned potential PET-MAD began 18 scans and 40 guesses with the bonds half made, tried tops in 112 further arrangements of the spectators, and refined the lowest. Another search began from a low pose of H2O2* that DFT had relaxed, and DFT also tried pulling that apart. DFT tried only the lowest few paths, and a lower one may exist. Moves between sites, of the spectators too, are taken to be faster than the step.", "known_errors": ["Against 15 barriers of small molecules on Ru, Rh, Ir and NiAl, derived from measurements (three are those of functionals that match molecular beams, one of them RPBE), the mean absolute error was 0.41 eV (46% of the mean size) in rev-vdW-DF2, 0.50 (55%) in r²SCAN+rVV10, 0.35 (39%) in optB88-vdW and 0.16 (18%) in RPBE. On average rev-vdW-DF2 put the 7 from the gas 0.56 eV (77%) too low, the 5 splittings on the surface 0.29 eV (31%) too low and the 3 recombinations 0.28 eV (22%) too high. In rev-vdW-DF2, 29 differences between them of over 0.2 eV (0.87 on average) were 58% off, and 86% had the right sign. So rev-vdW-DF2 missed our pass mark (0.2 eV and 25%, with differences under 50% off and 85% right in sign). RPBE met it. Trends between faces are barely tested. No measured case had a halogen, a precursor or a large ligand, or was on Mo or a silicide.", "That check is of clean faces. Among spectators only two values were checked, water's binding among O on Ru and CO's barrier to burning among O on Rh (with 0.44 of a layer, against the measured 0.5), and the mean absolute error was 0.18 eV (20% of the mean size) in rev-vdW-DF2, 0.33 (37%) in r²SCAN+rVV10, 0.18 (21%) in optB88-vdW and 0.27 (30%) in RPBE. These are too few for a pass.", "A lower arrangement may exist. A fragment that is no step's reactant has seldom had such a start.", "Of 161 random states and tops on covered faces, a search twice as long from another seed found one lower by over 0.1 eV for 29 (18%), by 1.12 eV at most, and only a higher one for 25. It found one for 1 of the 2 that had none.", "In 14 random cases with no spin in the narrower cells, VASP's r²SCAN+rVV10 gave the saddles' heights over their two ends within 0.008 eV of this program's on average (1.0% of their mean size), and 0.04 eV at worst."], "outcome": "On the lowest proposed path DFT couldn't converge this step's saddle, so the barrier is only an estimate, which may be too high or too low. The top is no stationary point: DFT relaxed it with its reacting coordinates held where PET-MAD's path was highest, and with springs on any other bond within the adsorbate that was about to part. ", "in_rev-vdW-DF2": {"apart": {"H2O2*": "O to 1 Mo (×2)", "H*": "H to 3 Mo"}, "at_the_top": {"bonds_to_the_slab_Å": {"O1–Mo(s)": [2.31], "O3–Mo(s)": [2.13], "H4–Mo(s)": [1.97, 1.97]}, "own_bonds_Å": {"O1–H2": 1.0, "O1–O3": 1.49}, "bader_charge_e": -0.44, "bader_charges_e": {"O1": -0.65, "H2": 0.62, "O3": -0.48, "H4": 0.07}, "work_function_eV": {"the_layer_alone": 6.69, "with_it": 6.83}, "to_the_nearest_spectators_Å": ["H2–O(l) 1.86", "H4–C(l) 2.10", "H4–C(l) 2.26"], "structure_Å": "O1 0.00 0.00 1.95; H2 0.65 -0.08 2.71; O3 -0.27 1.47 1.94; H4 -1.42 1.48 1.22; Mo(s) 0.85 -0.64 -0.09; Mo(s) -0.06 1.91 -0.13; Mo(s) -2.77 1.93 -0.13; O(l) 2.50 0.07 2.76; C(l) -3.19 2.45 1.79; C(l) -2.76 -0.28 1.71"}}, "notes": ["OOH* has no energy on this layer, as no state was found in which both stay whole, with no bond between them that would count as another species.", "The clean face's top is no saddle.", "In RPBE the reactant lies above the free molecule at this structure, so barriers and rates from that state mean little there."], "doubts": ["The barrier to getting through the layer from the gas has no estimate here, and may be what limits this step."], "run_times": ["a search for a fragment's layers with the learned potential PET-MAD (104 atoms): 2,762 s on 16 vCPUs (AMD EPYC).", "anneals by molecular dynamics, and relaxations with a learned potential, and not DFT (92 atoms): 118 s on one shared H100.", "relaxations with a learned potential, and not DFT (92 atoms): 1 s on one shared H100.", "rev-vdW-DF2 relaxation of a slab in our DFT code, 4 runs (92 atoms): 68 to 89 s each on 16 vCPUs (AMD EPYC).", "rev-vdW-DF2 single point on a slab in our DFT code, with a search for lower electronic states, 3 runs (92 to 96 atoms): 21 to 442 s each on 16 vCPUs (AMD EPYC, Intel Xeon).", "a search for a fragment's poses with the learned potential PET-MAD (68 atoms): 184 s on 16 vCPUs (AMD EPYC).", "a search for a step's saddles with the learned potential PET-MAD, 3 runs (68 to 96 atoms): 1,837 to 2,665 s each on 16 vCPUs (AMD EPYC).", "a search for a fragment's poses among spectators with the learned potential PET-MAD (96 atoms): 452 s on 16 vCPUs (AMD EPYC).", "rev-vdW-DF2 search for a saddle and its ends in our DFT code, with the learned potential PET-MAD choosing the steps, 3 runs (96 atoms): 759 to 3,005 s each on 16 vCPUs (AMD EPYC, Intel Xeon).", "r²SCAN+rVV10 single point on a slab in our DFT code, with a search for lower electronic states, 2 runs (92 to 96 atoms): 139 to 157 s each on 16 vCPUs (AMD EPYC).", "optB88-vdW single point on a slab in our DFT code, with a search for lower electronic states, 2 runs (92 to 96 atoms): 37 to 50 s each on 16 vCPUs (AMD EPYC).", "RPBE single point on a slab in our DFT code, with a search for lower electronic states, 2 runs (92 to 96 atoms): 37 to 60 s each on 16 vCPUs (AMD EPYC, Intel Xeon).", "rev-vdW-DF2 force constants of an adsorbate by finite differences in our DFT code (96 atoms): 816 s on 16 vCPUs (Intel Xeon)."]}